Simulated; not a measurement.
{"formula": "Tl2SrVCl6", "space_group": "R-3", "property": "electric field gradients and quadrupole couplings", "method": {"name": "r²SCAN+U+rVV10 (U = 1 eV on V)", "program": "dft", "known_error": "In our tests on 74 crystals, none a known magnet or with a U, 83 quadrupole couplings lay typically 10% from the measured ones, but small ones can be far off, and in four salts with nearly degenerate d orbitals Fe's Mössbauer splittings were mostly 1.6 to 3 times too large."}, "notes": ["The gradients are for atoms at rest. Vzz is the tensor's principal value of largest size. A coupling is the size of eQVzz/h, for the isotope's tabulated quadrupole moment Q (Stone, IAEA, INDC(NDS)-0833, 2021).", "Spin–orbit coupling is left out, which can move the gradients at and beside Tl. In our tests it moved some heavy elements' by next to nothing, and Bi's in Bi₂Se₃ by over half.", "We haven't compared a gradient at Tl with measurement, so the known error doesn't cover it.", "The gradients are those of the magnetic state, whose order, uneven filling of the orbitals or slight distortion can give a site a gradient or an asymmetry that the structure's symmetry forbids. Where it makes a site's atoms differ, the largest is given. An NQR line leaves out the hyperfine field of that order, which would split it.", "The remaining notes are on the crystal's structure and ground state.", "In our tests on five chlorides and bromides, the gap in r²SCAN with a U was up to 1.5 eV too narrow.", "With spin–orbit coupling a gap in r²SCAN+U+rVV10 is usually too narrow, so it needn't be nearer the real one than the gap without.", "r²SCAN+U+rVV10 can choose the wrong magnetic order, or give one to a crystal that really has none."], "values": {"sites": {"Tl": {"Vzz_1e21_V_per_m2": 4.43, "asymmetry": 0.0}, "Sr": {"Vzz_1e21_V_per_m2": 3.23, "asymmetry": 0.0, "isotope": "87Sr", "quadrupole_coupling_size_MHz": 23.9, "highest_NQR_line_MHz": 3.98}, "V": {"Vzz_1e21_V_per_m2": 0.103, "asymmetry": 0.01, "isotope": "51V", "quadrupole_coupling_size_MHz": 0.129, "highest_NQR_line_MHz": 0.028}, "Cl": {"Vzz_1e21_V_per_m2": 5.17, "asymmetry": 0.1, "Vzz_axis": "towards a neighbouring V", "isotope": "35Cl", "quadrupole_coupling_size_MHz": 10.2, "highest_NQR_line_MHz": 5.11}}}, "structure": {"cell": {"a": 7.509, "c": 17.165}, "sites": [["Tl", "6c", 0, 0, 0.2643], ["Sr", "3a", 0, 0, 0], ["V", "3b", 0, 0, 0.5], ["Cl", "18f", 0.0317, 0.4386, 0.2492]], "relaxed_in": "r²SCAN+U+rVV10 (U = 1 eV on V)", "starting_structure": "a calculated one from the Alexandria database"}, "ground_state": {"method": "r²SCAN+U+rVV10", "program": "dft", "energy_above_hull_meV_per_atom": 46, "magnetic_order": "antiferromagnetic"}, "notes_on_the_results": {"notes": ["Among the atoms of Cl, Vzz lies along 3 different directions.", "By Löwdin's projections, Cl's p orbital along the axis of Vzz holds 1.79 electrons, and the two across it 1.86 each on average. These counts move charge from anions to cations, so they compare only between sites with like neighbours, and to about 0.03 electron. In our tests an imbalance of under 0.2 electron followed the gradient poorly.", "The remaining notes are on the crystal's structure and ground state.", "The spins lie 7.2 Å or more apart and hardly couple, so they would be paramagnetic at all but the lowest temperatures."]}, "run_times": {"this_property": ["r²SCAN+U+rVV10 single point with electric field gradients (20 atoms, 108 k-points, spin-polarised): 74 s on 16 vCPUs (Intel Xeon).", "r²SCAN+U+rVV10 single point (20 atoms, 108 k-points, spin-polarised): 2.0 min on 16 vCPUs (Intel Xeon).", "Together these used 52 vCPU-minutes."]}}